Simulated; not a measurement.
{"formula": "Y4MnSe7", "space_group": "Cm", "property": "magnetic ordering temperature, exchange couplings and magnons", "method": {"name": "r²SCAN+rVV10 fit to collinear orders' energies, with a classical Monte Carlo", "program": "The DFT code and UppASD 6.0.2", "known_error": "On insulators in our tests, it came within a quarter of the measured ordering temperature for 8 of 17, and was mostly too high."}, "notes": ["These values belong to the calculated collinear order, which may well not be the real one, and another order would have others.", "The couplings are from the energies of collinear orders, with the relaxed crystal held. 10 runs were made, in cells of up to 24 atoms. The k-meshes have 32 to 40 points.", "The model leaves out anisotropy, which can hold a collinear order against a small gain.", "The Curie–Weiss temperature is much rougher than an ordering temperature, and can have the wrong sign where couplings compete.", "A coupling's neighbours are the number of such pairs that an atom of its first site has, on average.", "With the same couplings, quantum spins S would have mean-field and Curie–Weiss temperatures (S + 1)/S times as large as these classical ones.", "For Cr, Mn, Fe and Ni, r²SCAN's couplings are about 1.2 to 2.2 times too strong (judging by Alaei et al., arXiv:2504.15764). Classical spins order too low, which partly hides that in the temperature.", "The remaining notes are on the crystal's structure and ground state.", "Without a U, the gap in r²SCAN+rVV10 of a compound with moments on an open d shell can be several times too narrow.", "r²SCAN+rVV10 can choose the wrong magnetic order, or give one to a crystal that really has none."], "caution": "Some of these results are doubtful; see the notes after them.", "structure": {"cell": {"a": 13.043, "b": 3.947, "c": 11.974, "beta": 105.32}, "sites": [["Y", "2a", 0, 0, 0], ["Y", "2a", 0.121, 0, 0.4387], ["Y", "2a", 0.307, 0, 0.2], ["Y", "2a", 0.6928, 0, 0.794], ["Mn", "2a", 0.8901, 0, 0.5827], ["Se", "2a", 0.0354, 0, 0.7819], ["Se", "2a", 0.2757, 0, 0.6528], ["Se", "2a", 0.3383, 0, 0.9529], ["Se", "2a", 0.5096, 0, 0.5215], ["Se", "2a", 0.6612, 0, 0.0563], ["Se", "2a", 0.7516, 0, 0.3659], ["Se", "2a", 0.967, 0, 0.2224]], "relaxed_in": "r²SCAN+rVV10", "starting_structure": "a guess, made by putting other elements into another crystal's structure, and relaxing or resizing it with learned potentials"}, "values": {"neel_temperature_K": null, "mean_field_temperature_K": null, "curie_weiss_temperature_K": -25, "model_keeps_the_order": false, "magnon_bandwidth_meV": null, "mean_spins_with_what_they_induce_μB": {"Mn": 5.0}, "chief_couplings": [{"pair": "Mn–Mn", "distance_Å": 3.95, "neighbours": 2, "spins": "opposed", "J_meV": -1.99}, {"pair": "Mn–Mn", "distance_Å": 6.81, "neighbours": 4, "spins": "half opposed", "J_meV": -0.6}]}, "ground_state": {"method": "r²SCAN+rVV10", "program": "dft", "energy_above_hull_meV_per_atom": 22, "magnetic_order": "antiferromagnetic"}, "notes_on_the_results": {"notes": ["They are fitted to E = −Σ J e·e over pairs of unit vectors, so a positive J favours parallel spins. There are 3 couplings, out to 12.0 Å, which take in those of longer bonds. Of the couplings, 1 is too small to tell from none, and taken as none. The fit has no separate term for one bond within that reach. The fit misses the energies by 0.04 meV per spin, where those energies span 5.2 meV per spin.", "All of one atom's couplings add up to: Mn +3.97 meV. In such a sum each counts as positive where it favours this order. In the model, parallel spins lie 5.2 meV per spin above this order, with the structure held.", "Cooled in UppASD, the model ends in a spiral or canted state, 0.09 meV per spin below this order. That gain is 4.4% of the cooled state's energy. In that state the Mn–Mn pairs at 6.81 Å that are parallel in this order have a mean cosine of −0.14, and the Mn–Mn pairs at 6.81 Å that are opposed in this order have a mean cosine of −0.14.", "In a classical Monte Carlo (UppASD) the cooled state orders at 2.5 K, against 16 K in mean field. Since that state isn't the collinear order that was calculated, neither of its temperatures is given as a value. In one direction its order has next to no stiffness, since its layers or chains are hardly coupled or since couplings cancel, and a lone layer or chain of such spins never quite orders. So the Monte Carlo's figure is only an estimate: the temperature at which the order spreads across the finite sample that was simulated, or across one of its layers. Whether and where the real crystal orders would depend on its anisotropy and on quantum fluctuations, which are left out."]}, "run_times": {"this_property": ["r²SCAN+rVV10 single point, 10 runs (24 atoms, spin-polarised): from 25 s to 57 s (both of those: 40 k-points) on 16 vCPUs (AMD EPYC), summing to 6.6 min.", "UppASD, classical Heisenberg Monte Carlo temperature scan with the model's ground state (2 spins and 6 couplings per cell, supercells of some thousands of spins): 47 s on 16 vCPUs (Intel Xeon).", "Together these used 2.0 vCPU-hours."]}}